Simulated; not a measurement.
{"formula": "MnP3O9", "space_group": "P-1", "property": "relaxed structure and formation energy", "method": {"name": "r²SCAN+U (U = 1.7 eV on Mn)", "program": "dft", "known_error": "On oxides and halides with a U in our tests, it missed measured formation enthalpies by 0.03 eV per atom and volumes by 1% on average. Its competing phases and elements may have used any of our builds. Put on one zero, their energies agreed within 0.13 meV per atom in nine of ten, but about one magnetic run in fifty ended in another state."}, "notes": ["The hull is built from a list of measured and predicted phases of these elements, in the same method. Most of those were relaxed by a learned potential and then loosely by DFT, which in a few left the potential's cell as it was.", "The energies of the metals with a U, and of O₂, F₂ and Cl₂, each have a shift that is fitted to measured formation enthalpies.", "A label such as P1 counts that element's sites, in the structure's order.", "The formation energy is relative to Mn's fitted energy, black P (measured enthalpies usually start from red P or else from white P, which lies higher) and O₂'s fitted energy.", "In our tests on oxides, the gap in r²SCAN with a U missed measured ones by 0.5 eV on average, and was about as often too wide as too narrow.", "r²SCAN+U can choose the wrong magnetic order, or give one to a crystal that really has none."], "caution": "Some of these results are doubtful; see the notes after them.", "values": {"formation_energy_eV_per_atom": -2.294, "energy_above_hull_meV_per_atom": 53, "band_gap_eV": 1.94, "gap_is_direct": false, "least_direct_gap_eV": 1.96, "density_g_per_cm3": 2.97, "volume_Å3_per_atom": 12.53, "magnetic_order": "antiferromagnetic", "kind_of_order_is_decided_in_this_method": true, "net_moment_μB_per_formula_unit": 0.0, "dimensions_of_bonding": 3, "is_polar": false, "nearest_neighbours_Å": {"P–O": 1.46, "Mn–O": 1.89}, "neighbours": {"Mn": "6 O (5 at 1.89 to 2.06 and 1 at 2.68 Å)", "P1, P2 and P3": "4 O at 1.46 to 1.63 Å", "O1, O7 and O8": "2 P at 1.56 to 1.63 Å (130 to 141° apart)", "O2": "1 P at 1.52 Å and 2 Mn at 1.94 and 2.68 Å", "O3, O4, O5 and O6": "1 P at 1.47 to 1.52 Å and 1 Mn at 1.89 to 2.06 Å (P–O–Mn 134 to 173°)", "O9": "1 P at 1.46 Å"}, "shortest_distances_of_other_pairs_Å": {"Mn–Mn": 3.72}, "lowest_mixture_of_other_formulas": [{"formula": "Mn2P5O16", "space_group": "P2/c", "share_of_atoms": 0.59, "formation_energy_eV_per_atom": -2.291, "structure_is_from": "the Materials Project"}, {"formula": "MnP4O11", "space_group": "P2_1/c", "share_of_atoms": 0.41, "formation_energy_eV_per_atom": -2.353, "structure_is_from": "the Materials Project"}], "energy_above_that_mixture_meV_per_atom": 22}, "measured": ["Measured on MnP3O9 (Pccn): volume 12.66 Å³/atom (diffraction)."], "structure": {"cell": {"a": 6.699, "b": 6.995, "c": 7.173, "alpha": 95.05, "beta": 102.7, "gamma": 92.82}, "sites": [["Mn", "2i", 0.1028, 0.1694, 0.352], ["P", "2i", 0.0963, 0.6649, 0.3007], ["P", "2i", 0.2159, 0.1351, 0.9487], ["P", "2i", 0.4613, 0.3088, 0.7137], ["O", "2i", 0.0629, 0.2993, 0.8936], ["O", "2i", 0.0594, 0.8128, 0.4552], ["O", "2i", 0.0834, 0.4589, 0.3245], ["O", "2i", 0.1341, 0.9456, 0.8357], ["O", "2i", 0.2612, 0.1336, 0.1627], ["O", "2i", 0.35, 0.1754, 0.5394], ["O", "2i", 0.303, 0.7386, 0.254], ["O", "2i", 0.4209, 0.2047, 0.8978], ["O", "2i", 0.4261, 0.5126, 0.7278]], "relaxed_in": "r²SCAN+U (U = 1.7 eV on Mn)", "before_relaxation": {"source": "a calculated one from the Materials Project", "space_group": "P-1", "cell": {"a": 6.811, "b": 7.253, "c": 7.3, "alpha": 95.02, "beta": 100.26, "gamma": 93.14}, "sites": [["Mn", "2i", 0.0872, 0.1821, 0.3408], ["P", "2i", 0.1181, 0.6664, 0.3088], ["P", "2i", 0.1926, 0.1465, 0.9307], ["P", "2i", 0.4369, 0.3257, 0.6859], ["O", "2i", 0.0143, 0.2812, 0.885], ["O", "2i", 0.0725, 0.805, 0.4627], ["O", "2i", 0.0836, 0.4644, 0.3176], ["O", "2i", 0.1433, 0.9582, 0.8199], ["O", "2i", 0.2384, 0.1433, 0.1411], ["O", "2i", 0.3318, 0.1881, 0.5226], ["O", "2i", 0.3335, 0.7305, 0.2763], ["O", "2i", 0.3832, 0.2452, 0.877], ["O", "2i", 0.4109, 0.5254, 0.6889]]}}, "notes_on_the_results": {"notes": ["DFT reaches this structure both by itself and after a learned potential has taken the relaxation's first steps. No distortion of lower symmetry was looked for, except any that an order of spins or orbitals brings, so the crystal may be unstable against one.", "The crystal's relaxation moved far from the starting structure.", "Through its 6 O, Mn shares an edge with 1 Mn, and corners with 6 P. Through its 4 O, P1 shares corners with 3 Mn and 2 P (P–O–P 133 to 141°). Through its 4 O, P2 shares corners with 2 Mn and 2 P (P–O–P 130 to 133°). Through its 4 O, P3 shares corners with 1 Mn and 2 P (P–O–P 130 to 141°).", "The crystal lies 53 meV per atom above another structure of this formula, one from the Materials Project in space group Pccn. That structure has a formation energy of −2.347 eV per atom and 12.9 Å³ per atom, and is listed with 52 atoms in its primitive cell. On its own mesh of k-points, that structure's gap is 1.5 eV in r²SCAN+U (a full calculation may find another magnetic order, and a gap that differs by about 1 eV). The Materials Project or the COD lists a sample in that space group.", "Occupations of the d shells' natural orbitals, out of 1 for each spin, with U = 1.7 eV on Mn: Mn, majority 0.99 × 3, 0.98, 0.40 and minority 0.23, 0.11, 0.08, 0.07, 0.06.", "The electrons with a U may settle in several states, and this is the lowest that a search found in this cell.", "The band gap is indirect, from the zone-boundary point k = (0, 0.5, −0.5) to a point near k = (0.27, −0.31, 0.43). The least direct gap lies at the zone-boundary point k = (0, 0.5, −0.5). Here k is in the reciprocal axes of the conventional cell."]}, "run_times": {"relaxation_and_ground_state": ["The learned potential PET-OMat, first guess at the structure, which DFT may not use (26 atoms): 17 s on 4 vCPUs (AMD EPYC).", "r²SCAN+U single point, 30 runs (spin-polarised): from 7 s (26 atoms, 36 k-points, light settings) to 95 s (26 atoms, 144 k-points) on 16 vCPUs, summing to 10 min.", "r²SCAN+U search for the lowest filling of the orbitals, 3 runs (26 atoms, spin-polarised, light settings): from 34 s (12 k-points) to 60 s (8 k-points) on 4 vCPUs (Intel Xeon), summing to 2.5 min.", "r²SCAN+U relaxation, 2 runs (26 atoms, spin-polarised): 38 s (3×3×3 k-mesh, 12 steps) and 64 s (36 k-points, 10 steps) on 16 vCPUs (Intel Xeon).", "r²SCAN+U single point with band energies, 2 runs (26 atoms, 144 k-points, spin-polarised): 81 s (bands at 37 k-points) and 2.6 min (bands at 126 k-points) on 16 vCPUs (Intel Xeon).", "Together these used 4.4 vCPU-hours."]}}